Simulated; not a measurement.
{"material": "bilayer V₂O₅", "family": "bilayers of layered halides, oxides and other crystals", "design": {"layer": "V2O5"}, "joint": "bilayer V₂O₅", "method": "Two layers in vacuum, at 0 K, with their atoms and lattice relaxed in r²SCAN+rVV10 (PAW, 500 eV, and 700 eV for the lattice). They are also pressed up to 1.2 Å closer and relaxed again, and the lower minimum is kept. Stiffnesses are those between the layers' centres of mass, with each plane of atoms free to move as a whole, and that for shear is the mean of two directions. The parted layers keep the joint's lattice. Where a crystal has two unlike gaps that alternate, only one is calculated. Band gaps are found on a k-mesh, where any spin–orbit shift is r²SCAN's, and any shift to HSE06 is interpolated from a mesh that may be coarser. Energies and forces have no spin–orbit coupling or dipole correction. No other stacking, magnetic order or charge-density wave is sought.", "check_against_measurements": {"summary": "The gap was compared with those of 43 bulk crystals (Crystallography Open Database), 36 of them with halogens outermost. On the 40 that gave a value it was 0.02 Å too wide on average, and 0.11 Å off in a change between two of them, against 1.0 Å for predicting none. Only three had gaps under 2 Å, which came out about 0.16 Å too narrow, and without them the error is 0.09 Å against 0.46. All but one had at most 8 atoms in a layer's cell, as only half of the list does. The comparison leaves out hydroxides, which are unchecked, and five layers with pnictogens outermost that had been compared earlier, one of which was 1.1 Å wider than its bulk crystal. The stiffnesses were compared with 13 crystals' each, nearly all from a bulk crystal's elastic constants or vibrations, which needn't be a bilayer's. A change in the shear stiffness was off by a factor of 2.3, against 2.7 for predicting none, and one in the normal stiffness by a factor of 2.6, which is no better than predicting none. Without that same pnictogen the factors are 1.5 and 1.9. The work of separation is unchecked.", "properties": {"gap between the layers": {"bar": "met", "least_change_taken_as_resolved": "0.35 Å"}}, "failed": {"normal stiffness": "an error in a change of 0.96 in the logarithm, against a bar of 0.25 and 0.88 for predicting no change"}}, "start": "The layers began as they lie in a measured crystal, of space group 59 (the Crystallography Open Database's entry 2020756; Enjalbert and Galy, Acta Crystallographica C, 1986). Their gap began at 0.27 Å. Once relaxed, they were pressed 0.5 Å closer and relaxed again, which led to the same energy, within 0.002 J/m².", "spins": "The calculation has no spin polarisation, since parallel spins didn't lower the energy of one layer, as it began, by over 5 meV a cell.", "k_mesh": [15, 5], "values": {"normal_stiffness_GPa_per_nm": 130.5, "breathing_mode_per_cm": 69.7, "breathing_mode_share_of_rigid_motion": 0.99, "shear_stiffness_GPa_per_nm": 83.3, "shear_modes_per_cm": [52.5, 58.3], "gap_between_outermost_nuclei_angstrom": 0.096, "nearest_atoms": "V–O", "nearest_distance_angstrom": 2.76, "work_of_separation_J_per_m2": 0.441, "rigid_pull_angstrom_and_J_per_m2": [[-0.3595, 0.1562], [-0.1795, 0.03], [0.0005, 0.0], [0.1805, 0.0188], [0.3605, 0.0605], [0.5405, 0.1107], [0.7205, 0.1614], [0.9005, 0.2087], [1.0805, 0.2507]], "one_layer_as_it_lies_in_the_joint": {"method": "HSE06 plus r²SCAN's spin–orbit shift", "band_gap_eV": 3.65}, "bilayer": {"method": "HSE06 plus r²SCAN's spin–orbit shift", "band_gap_eV": 3.47}}, "structure_before_relaxing": {"lattice_angstrom": [[3.564, 0.0, 0.0], [0.0, 11.512, 0.0], [0.0, 0.0, 22.68]], "symbols": ["V", "V", "O", "O", "O", "O", "O", "O", "V", "V", "O", "O", "O", "O", "V", "V", "O", "O", "O", "O", "O", "O", "V", "V", "O", "O", "O", "O"], "positions_angstrom": [[0.0, 1.713, 9.629], [1.782, 4.043, 8.683], [0.0, 0.0, 9.152], [1.782, 2.085, 9.169], [0.0, 3.671, 9.143], [0.0, 1.677, 11.205], [1.782, 4.079, 7.107], [1.782, 5.756, 9.16], [0.0, 9.799, 9.629], [1.782, 7.469, 8.683], [1.782, 9.427, 9.169], [0.0, 9.835, 11.205], [0.0, 7.841, 9.143], [1.782, 7.433, 7.107], [0.0, 1.713, 13.997], [1.782, 4.043, 13.051], [0.0, 0.0, 13.52], [1.782, 2.085, 13.537], [0.0, 3.671, 13.511], [0.0, 1.677, 15.573], [1.782, 4.079, 11.475], [1.782, 5.756, 13.528], [0.0, 9.799, 13.997], [1.782, 7.469, 13.051], [1.782, 9.427, 13.537], [0.0, 9.835, 15.573], [0.0, 7.841, 13.511], [1.782, 7.433, 11.475]], "layer": [0, 0, 0, 0, 0, 0, 0, 0, 0, 0, 0, 0, 0, 0, 1, 1, 1, 1, 1, 1, 1, 1, 1, 1, 1, 1, 1, 1]}, "structure": {"lattice_angstrom": [[3.5401, 0.0, 0.0], [0.0, 11.3641, 0.0], [0.0, 0.0, 22.68]], "symbols": ["V", "V", "O", "O", "O", "O", "O", "O", "V", "V", "O", "O", "O", "O", "V", "V", "O", "O", "O", "O", "O", "O", "V", "V", "O", "O", "O", "O"], "positions_angstrom": [[0.0, 1.684, 9.718], [1.77, 3.963, 8.632], [0.0, 0.0, 9.151], [1.77, 2.01, 9.211], [0.0, 3.579, 9.125], [0.0, 1.632, 11.292], [1.77, 3.924, 7.073], [1.77, 5.682, 9.058], [0.0, 9.68, 9.718], [1.77, 7.401, 8.632], [1.77, 9.355, 9.211], [0.0, 9.732, 11.292], [0.0, 7.785, 9.125], [1.77, 7.44, 7.073], [0.0, 1.719, 14.047], [1.77, 3.998, 12.961], [0.0, 0.0, 13.622], [1.77, 2.103, 13.555], [0.0, 3.673, 13.469], [0.0, 1.758, 15.607], [1.77, 4.05, 11.388], [1.77, 5.682, 13.529], [0.0, 9.645, 14.047], [1.77, 7.366, 12.961], [1.77, 9.261, 13.555], [0.0, 9.606, 15.607], [0.0, 7.692, 13.469], [1.77, 7.314, 11.388]], "layer": [0, 0, 0, 0, 0, 0, 0, 0, 0, 0, 0, 0, 0, 0, 1, 1, 1, 1, 1, 1, 1, 1, 1, 1, 1, 1, 1, 1]}, "run_times": ["r²SCAN+rVV10 single points, 2 runs (14 atoms): 20 to 54 s each on 16 vCPUs (Intel Xeon).", "r²SCAN+rVV10 relaxation of the lattice in the DFT code, 2 runs (28 atoms): 263 to 306 s each on 16 vCPUs (AMD EPYC).", "r²SCAN+rVV10 relaxation, 3 runs (14 to 28 atoms): 43 to 100 s each on 16 vCPUs (AMD EPYC).", "r²SCAN+rVV10 single points, 13 runs (28 atoms): 16 to 549 s each on 16 vCPUs (AMD EPYC, Intel Xeon).", "r²SCAN+rVV10 band edges, 4 runs (14 to 28 atoms): 16 to 89 s each on 16 vCPUs (Intel Xeon).", "r²SCAN spin–orbit band edges, 2 runs (14 to 28 atoms): 76 to 241 s each on 60 vCPUs (AMD EPYC).", "HSE06 band edges, 2 runs (14 to 28 atoms): 105 to 551 s each on 16 vCPUs (AMD EPYC, Intel Xeon)."]}